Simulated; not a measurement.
{"formula": "Y2Co3", "space_group": "Cmce", "property": "magnetic ground state among collinear orders", "method": {"name": "r²SCAN", "program": "dft", "known_error": "On metals of V to Ni other than oxides and halides in our tests, it told rightly whether a magnet has a net moment or is an antiferromagnet in 82 of 96, made strong magnets' net moments 14% too large on average, and gave moments to 13 of 22 that have no magnetic order. Its competing phases and elements may have used any of our builds. Put on one zero, their energies agreed within 0.13 meV per atom in nine of ten, but about one magnetic run in fifty ended in another state."}, "notes": ["The moments are spins alone, and a site's is that within a sphere whose radius is about 0.4 of its atom's shortest bond.", "A label such as Co1 counts that element's sites, in the structure's order.", "r²SCAN puts the magnetic metals Cr, Fe and Co too low in energy beside many of their compounds, so one that has been made can seem unstable, most of all where that element is among its competing phases.", "Plain r²SCAN's moments in the antiferromagnetic metals that we tested were about right where the measured ones are large, but 1 to 2 μB too high where those are about 2 μB or less. Plain r²SCAN also gives moments, small or large, to many metals that have no magnetic order."], "caution": "Some of these results are doubtful; see the notes after them.", "structure": {"cell": {"a": 5.863, "b": 9.148, "c": 6.74}, "sites": [["Y", "8f", 0, 0.1725, 0.4066], ["Co", "4a", 0, 0, 0], ["Co", "8e", 0.25, 0.4311, 0.25]], "relaxed_in": "r²SCAN", "starting_structure": "a calculated one, made by putting other elements into a structure from the Materials Project or the Crystallography Open Database and relaxing it with the learned potential PET-OMat"}, "values": {"magnetic_order": "antiferromagnetic", "kind_of_order_is_decided_in_this_method": true, "net_moment_μB_per_formula_unit": 0.0, "site_moments_μB": {"Y": [0.09, -0.09], "Co1": [1.81, -1.81], "Co2": [1.55, -1.55]}, "list_of_orders": [{"order": "the ground state's order (spins opposed in none of the Co1–Co2 pairs at 2.32 Å, none of the Co2–Co2 pairs at 2.93 Å and all of the Co1–Co2 pairs at 4.53 Å)", "energy_meV_per_magnetic_atom": -31}, {"order": "parallel spins", "energy_meV_per_magnetic_atom": 0}, {"order": "spins opposed in half of the Co1–Co2 pairs at 2.32 Å, all of the Co2–Co2 pairs at 2.93 Å and half of the Co1–Co2 pairs at 4.53 Å (0.5 to 1.5 μB on Co)", "energy_meV_per_magnetic_atom": 160}]}, "ground_state": {"method": "r²SCAN", "program": "dft", "energy_above_hull_meV_per_atom": 13}, "notes_on_the_results": {"notes": ["By their coarse meshes of k-points, the list's energies can be several meV off.", "Spins are parallel out to 4.47 Å, and opposed in all of the Co1–Co2 pairs at 4.53 Å and in all of the Co2–Co2 pairs at 4.57 Å.", "This is the lowest state found from 29 collinear starts. The list's distances and energies, per Co, are from rougher runs with fewer k-points, on one structure close to the final one. With the two compared states relaxed and with the full k-points, this state lies 17.9 meV per Co below parallel spins. The list leaves out further states, from +178 up."]}}